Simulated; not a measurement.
{"formula": "CaAuScTe3", "space_group": "Cmcm", "property": "band gap", "method": {"name": "HSE06, without phonons or spin–orbit coupling, but for the values that name the coupling", "program": "dft", "known_error": "In our tests on 27 semiconductors to which it gave under 1 eV, HSE06 missed the measured gap by 0.2 eV on average."}, "notes": ["The change that spin–orbit coupling makes to the gap is from HSE06 made self-consistent with it.", "In our tests on 16 gaps under 4 eV, HSE06 with the coupling was 0.2 eV narrower than measured on average, and it can be 1 eV narrower in an ionic crystal.", "Coordinates of k are in the reciprocal axes of the conventional cell.", "The remaining notes are on the crystal's structure and ground state.", "The ground state's two gaps alone don't show whether spin–orbit coupling has inverted the bands."], "structure": {"cell": {"a": 4.172, "b": 14.094, "c": 11.117}, "sites": [["Ca", "4c", 0, 0.2247, 0.25], ["Au", "4c", 0, 0.5354, 0.25], ["Sc", "4a", 0, 0, 0], ["Te", "4c", 0, 0.9044, 0.25], ["Te", "8f", 0, 0.3573, 0.5488]], "relaxed_in": "r²SCAN+rVV10", "starting_structure": "a calculated one from the Open Quantum Materials Database"}, "values": {"band_gap_eV": 0.88, "gap_type": "indirect", "valence_top_at": "Γ", "conduction_bottom_at": "zone-boundary point k = (0, 1, 0)", "least_direct_gap_eV": 0.98, "least_direct_gap_at": "zone-boundary point k = (0, 1, 0)", "band_gap_with_spin_orbit_eV": 0.66, "least_direct_gap_with_spin_orbit_eV": 0.77}, "ground_state": {"method": "r²SCAN+rVV10", "program": "dft", "energy_above_hull_meV_per_atom": 86, "band_gap_eV": 0.48, "band_gap_with_spin_orbit_eV": 0.29, "magnetic_order": "none"}, "run_times": {"this_property": ["HSE06 single point with band energies, 3 runs (12 atoms): from 16 s (12 k-points, bands at 4 k-points) to 39 s (81 k-points, bands at 5 k-points) on 16 vCPUs, summing to 81 s.", "HSE06+SOC single point (12 atoms, 48 k-points): 3.6 min on 32 vCPUs (Intel Xeon).", "HSE06+SOC single point with band energies (12 atoms, 48 k-points, bands at 4 k-points): 6.2 min on 32 vCPUs (Intel Xeon).", "Together these used 5.6 vCPU-hours."]}}